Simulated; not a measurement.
{"formula": "Co2TiAl", "space_group": "Fm-3m", "property": "relaxed structure and ground state", "method": {"name": "vdW-DF-cx", "program": "VASP 6.6.1", "in_general": "The crystal is relaxed with density functional theory in VASP, a plane-wave PAW code, using vdW-DF-cx, a nonlocal van der Waals functional, with spin. DFT starts from a learned potential's guess (PET-MAD or PET-OMat) where that lies near the starting structure, and from the starting structure too where the guess goes far. A few collinear magnetic orders are tried wherever a moment survives, and the relaxation keeps the starting symmetry unless such an order lowers it. All this is at 0 K, for perfectly ordered crystals, without zero-point energy, spin–orbit coupling or a Hubbard U. VASP gives the energies, forces and stresses, and our own optimiser moves the atoms and the cell, with the stress corrected for the finite cutoff.", "caveats": ["This functional's exchange is a GGA's, which makes a magnetic insulator's gap far too narrow, or closes it. In our test rev-vdW-DF2 gave NiCl₂ 1.0 eV, where HSE06 gave 4.2."]}, "notes": ["This functional's exchange is a GGA's, which makes a magnetic insulator's gap far too narrow, or closes it. In our test rev-vdW-DF2 gave NiCl₂ 1.0 eV, where HSE06 gave 4.2."], "values": {"volume_Å3_per_atom": 12.03, "density_g_per_cm3": 6.65, "formation_energy_eV_per_atom": -0.629, "band_gap_eV": 0.0, "magnetic_order": "ferromagnetic", "net_spin_moment_μB_per_formula_unit": 0.98, "largest_atomic_spin_moment_μB": 0.59}, "structure": {"cell": {"a": 5.774}, "sites": [["Co", "8c", 0.25, 0.25, 0.25], ["Ti", "4a", 0, 0, 0], ["Al", "4b", 0.5, 0.5, 0.5]], "relaxed_in": "vdW-DF-cx", "starting_structure": "a calculated one from the Materials Project", "before_relaxation": {"space_group": "Fm-3m", "cell": {"a": 5.799}, "sites": [["Co", "8c", 0.25, 0.25, 0.25], ["Ti", "4a", 0, 0, 0], ["Al", "4b", 0.5, 0.5, 0.5]]}}, "notes_on_the_results": {"notes": ["Relaxed Co₂TiAl: space group Fm-3m, 4 atoms in the primitive cell, 12.03 Å³ per atom, 6.65 g/cm³", "Neighbours: Co has 4 Al at 2.50 Å, 4 Ti at 2.50 Å and 6 Co at 2.89 Å. Ti has 8 Co at 2.50 Å and 6 Al at 2.89 Å. Al has 8 Co at 2.50 Å and 6 Ti at 2.89 Å.", "Formation energy: −0.629 eV per atom, from ferromagnetic hcp Co (space group P6_3/mmc), ω-Ti (space group P6/mmm; vdW-DF-cx puts this form 14 meV per atom lower than hcp Ti) and fcc Al (space group Fm-3m).", "Magnetism: ferromagnetic, with a net moment of 0.98 μB per formula unit (μ₀M = 0.238 T). The moments within atomic spheres, whose radii are about 0.4 of each atom's shortest bond and so grow with it, are Co 0.59, Ti −0.09 μB.", "This is the lowest state found from eight collinear starts. On the structure relaxed from parallel spins, rougher runs with fewer k-points give the states these energies in meV per Co, by the share of Co–Co pairs that are opposed: parallel, 0; 1/3 at 2.89 Å, +10.0; 1/6 at 2.89 Å, +12.5; 2/3 at 2.89 Å (0.2 μB on Co), +22. With each relaxed and with the full k-points, the best other state lies 8.8 meV per Co higher. The list leaves out the state without moments, which lies at +24.", "Band gap (vdW-DF-cx): none, so it is a metal. The density of states at the Fermi level, averaged over about 0.1 eV, is 0.41 per eV per atom. Its spin polarisation is 76%, in favour of the majority spin. It is on the verge of being a half-metal, and isn't counted as one: the minority spin has a gap of 0.34 eV, with the Fermi level within 0.05 eV of its upper edge."]}, "run_times": {"this_calculation": ["VASP, vdW-DF-cx single point, 9 runs: from 26 s (4 atoms, 8×8×8 k-mesh, light settings) to 5.5 min (8 atoms, 1,728 k-points, spin-polarised) on 16 vCPUs, summing to 14 min.", "VASP, vdW-DF-cx single point, 2 runs (16 atoms, spin-polarised): 3.5 min (128 k-points, light settings) and 16 min (864 k-points) on 32 vCPUs.", "The learned potential PET-OMat, finite-difference Hessian to precondition DFT's relaxation, 5 runs: from 8 s to 13 s (both of those: 4 atoms) on 4 vCPUs (Intel Xeon), summing to 49 s.", "VASP, vdW-DF-cx relaxation, 4 runs (spin-polarised, 3 steps): from 94 s (4 atoms, 432 k-points) to 19 min (8 atoms, 1,728 k-points) on 16 vCPUs, summing to 28 min.", "VASP, vdW-DF-cx relaxation (16 atoms, 864 k-points, spin-polarised, 4 steps): 39 min on 32 vCPUs (AMD EPYC).", "VASP, vdW-DF-cx single point with band energies (4 atoms, 3,456 k-points, bands at 109 k-points, spin-polarised): 1.9 min on 16 vCPUs (Intel Xeon).", "Together these used 43 vCPU-hours."]}}